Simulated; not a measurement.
{"formula": "Y5RuAg4", "space_group": "P4/mmm", "property": "electric field gradients and quadrupole couplings", "method": {"name": "r²SCAN", "program": "dft", "known_error": "In our tests on 74 crystals, 83 quadrupole couplings of various elements lay typically 10% from the measured ones, and within 25% four times in five, though small ones can be far off."}, "notes": ["The gradients are for atoms at rest. Vzz is the tensor's principal value of largest size. A coupling is the size of eQVzz/h, for the isotope's tabulated quadrupole moment Q (Stone, IAEA, INDC(NDS)-0833, 2021). A site's number counts its element's sites in the structure's order."], "caution": "Some of these results are doubtful; see the notes after them.", "structure": {"cell": {"a": 3.541, "c": 18.273}, "sites": [["Y", "1a", 0, 0, 0], ["Y", "2g", 0, 0, 0.2037], ["Y", "2g", 0, 0, 0.411], ["Ru", "1d", 0.5, 0.5, 0.5], ["Ag", "2h", 0.5, 0.5, 0.1008], ["Ag", "2h", 0.5, 0.5, 0.3059]], "relaxed_in": "r²SCAN", "starting_structure": "a calculated one from the Alexandria database"}, "values": {"sites": {"Y1": {"Vzz_1e21_V_per_m2": -0.35, "asymmetry": 0.0}, "Y2": {"Vzz_1e21_V_per_m2": -1.7, "asymmetry": 0.0}, "Y3": {"Vzz_1e21_V_per_m2": 1.28, "asymmetry": 0.0}, "Ru": {"Vzz_1e21_V_per_m2": 1.4, "asymmetry": 0.0, "Vzz_axis": "along c", "isotope": "101Ru", "quadrupole_coupling_size_MHz": 15.6, "highest_NQR_line_MHz": 4.67}, "Ag1": {"Vzz_1e21_V_per_m2": -0.15, "asymmetry": 0.0}, "Ag2": {"Vzz_1e21_V_per_m2": -1.3, "asymmetry": 0.0}}}, "ground_state": {"method": "r²SCAN", "program": "dft", "energy_above_hull_meV_per_atom": 14, "magnetic_order": "none"}, "notes_on_the_results": {"notes": ["At Ru, a coarser mesh of k-points changes the gradient by 7%.", "By Löwdin's projections, Ru's d orbitals hold 7.55 electrons, and dxy + dx²−y² − (dxz + dyz)/2 − dz² is −0.13, with z along the axis of Vzz. These counts move charge from anions to cations, so they compare only between sites with like neighbours, and to about 0.03 electron. A positive imbalance makes Vzz more positive, but uneven p orbitals, which aren't counted, often outweigh it.", "At Y1, Y2, Y3, Ag1 and Ag2, a coarser mesh of k-points may change the gradient by up to a quarter, or by 0.04 × 10²¹ V/m² where it is small."]}, "run_times": {"this_property": ["r²SCAN single point with electric field gradients, 2 runs (10 atoms): 12 s (900 k-points) and 19 s (1,734 k-points) on 16 vCPUs (AMD EPYC).", "r²SCAN single point (10 atoms, 392 k-points): 35 s on 4 vCPUs (AMD EPYC).", "Together these used 11 vCPU-minutes."]}}